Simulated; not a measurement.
{"formula": "Y2Ir3Si", "space_group": "P6_3/mmc", "property": "Bader charges", "method": {"name": "r²SCAN, with Bader's analysis of the density", "program": "our DFT code", "known_error": "In our tests on over 100 crystals, our DFT code's and VASP's mean charges of an element differed by 0.01 e in the median, and by about 0.3 e at most, in perchlorates, where our DFT code's match a calculation with all the electrons."}, "notes": ["A Bader charge is not an oxidation state: in a salt it's usually smaller, and in an alloy it also counts how the atoms share the space.", "Our own script averages the atoms' charges, and gives any maximum of the density on a bond between two like atoms of a non-metal or metalloid to those atoms.", "Electrons between the atoms, as in an electride, count as an atom's unless the density has a maximum there.", "The values leave out spin–orbit coupling."], "caution": "The crystal's structure or ground state is in some doubt; see the notes after the results.", "structure": {"cell": {"a": 5.519, "c": 7.88}, "sites": [["Y", "4f", "1/3", "2/3", 0.0625], ["Ir", "6h", 0.8323, 0.6646, 0.25], ["Si", "2a", 0, 0, 0]], "relaxed_in": "r²SCAN", "starting_structure": "a calculated one from the Alexandria database"}, "values": {"mean_charges_e": {"Y": 1.66, "Ir": -1.31, "Si": 0.6}, "mean_basin_volumes_Å3": {"Y": 13.8, "Ir": 21.3, "Si": 12.4}}, "ground_state": {"method": "r²SCAN", "program": "our DFT code", "energy_above_hull_meV_per_atom": 31, "magnetic_order": "none"}, "notes_on_the_results": {"notes": ["The remaining notes are on the crystal's structure and ground state.", "Another structure of this formula, one from Alexandria in space group R-3m, lies 9 meV per atom below the crystal."]}, "run_times": {"this_property": ["Our DFT code, r²SCAN single point with Bader charges (12 atoms, 567 k-points): 36 s on 4 vCPUs (AMD EPYC)."]}}